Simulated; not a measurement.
{"formula": "SrMnIrO6", "space_group": "P312", "property": "Bader charges", "method": {"name": "r²SCAN+U (U = 1.7 eV on Mn), with Bader's analysis of the density", "program": "our DFT code", "known_error": "In our tests on over 100 crystals, our DFT code's and VASP's mean charges of an element differed by 0.01 e in the median, and by about 0.3 e at most, in perchlorates, where our DFT code's match a calculation with all the electrons."}, "notes": ["A Bader charge is not an oxidation state: in a salt it's usually smaller, and in an alloy it also counts how the atoms share the space.", "Our own script averages the atoms' charges, and gives any maximum of the density on a bond between two like atoms of a non-metal or metalloid to those atoms.", "The values leave out spin–orbit coupling.", "The remaining notes are on the crystal's structure and ground state.", "The magnetic orders were compared without spin–orbit coupling, which is strong on Ir, and can change which is lowest.", "r²SCAN+U can choose the wrong magnetic order, or give one to a crystal that really has none."], "caution": "The crystal's structure or ground state is in some doubt; see the notes after the results.", "values": {"mean_charges_e": {"Sr": 1.71, "Mn": 2.02, "Ir": 2.27, "O": -1.0}, "mean_basin_volumes_Å3": {"Sr": 17.5, "Mn": 6.6, "Ir": 10.8, "O": 14.2}}, "structure": {"cell": {"a": 5.08, "c": 5.366}, "sites": [["Sr", "1a", 0, 0, 0], ["Mn", "1d", "1/3", "2/3", 0.5], ["Ir", "1f", "2/3", "1/3", 0.5], ["O", "6l", 0.0045, 0.379, 0.6961]], "relaxed_in": "r²SCAN+U (U = 1.7 eV on Mn)", "starting_structure": "a calculated one from the Alexandria database"}, "ground_state": {"method": "r²SCAN+U", "program": "our DFT code", "energy_above_hull_meV_per_atom": 0, "magnetic_order": "antiferromagnetic"}, "notes_on_the_results": {"notes": ["The remaining notes are on the crystal's structure and ground state.", "The crystal has moments on Ir, which has no U, and in our tests on such compounds the gap in r²SCAN+U was typically a third of HSE06's."]}, "run_times": {"this_property": ["Our DFT code, r²SCAN+U single point with Bader charges (18 atoms, 256 k-points, spin-polarised): 22 s on 16 vCPUs (AMD EPYC)."]}}